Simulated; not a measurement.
{"formula": "NdNbO4", "space_group": "C2/c", "property": "infrared spectrum", "method": {"name": "r²SCAN, from the harmonic vibrations at Γ and the Born charges", "program": "our DFT code", "known_error": "In our tests of r²SCAN on 200 measured infrared and Raman lines of 41 crystals, half of the frequencies were within 1.6% and nine in ten within 7%, soft ones worst, but no intensity was compared with a measurement; none of those tests used our PAW files with 4f in the core."}, "notes": ["By symmetry, the optical modes are 8Ag + 10Bg, seen in Raman spectra alone; and 7Au + 8Bu, seen in infrared spectra alone.", "Only a few kinds of bond are examined in naming a mode's motion, so it may also stretch others.", "The lines are at their harmonic, transverse frequencies. Stability away from Γ wasn't calculated. Intensities are areas, averaged over directions and for a mole of the formula as it's written. A relative one has the largest as 100, and is null where symmetry forbids the line. Brackets give the direction of the field that is absorbed. Only the main shares of the kinetic energy are given.", "The remaining notes are on the crystal's structure and ground state.", "Nd is calculated as trivalent, with its 4f electrons held in the core, so their moment and levels are left out. Its PAW file is pslibrary's, regenerated with an added f projector that was set by agreement with VASP.", "The gap in r²SCAN is usually too narrow, but the 4f levels that are left out, above all Pr's and Tb's, can really lie inside a wide gap, and make the real one narrower still."], "caution": "Some of these results are doubtful; see the notes after them.", "values": {"infrared_active_lines": 15, "strongest_line_cm-1": 603, "its_intensity_km_per_mol": 1647, "total_intensity_km_per_mol": 6504, "highest_polar_longitudinal_frequency_cm-1": 837, "lines": [{"frequency_cm-1": 108, "symmetry": "Bu (⊥ b)", "relative_intensity": 27, "raman_active": false, "kinetic_energy": "O 86%", "motion": "bends NbO₄ groups"}, {"frequency_cm-1": 110, "symmetry": "Ag", "relative_intensity": null, "raman_active": true, "kinetic_energy": "Nb 55%, O 23%, Nd 22%"}, {"frequency_cm-1": 118, "symmetry": "Bg", "relative_intensity": null, "raman_active": true, "kinetic_energy": "Nd 58%, Nb 33%"}, {"frequency_cm-1": 128, "symmetry": "Bg", "relative_intensity": null, "raman_active": true, "kinetic_energy": "Nd 90%"}, {"frequency_cm-1": 163, "symmetry": "Au (∥ b)", "relative_intensity": 2, "raman_active": false, "kinetic_energy": "Nb 46%, Nd 44%"}, {"frequency_cm-1": 167, "symmetry": "Bu (⊥ b)", "relative_intensity": 12, "raman_active": false, "kinetic_energy": "O 84%, Nd 16%"}, {"frequency_cm-1": 172, "symmetry": "Bg", "relative_intensity": null, "raman_active": true, "kinetic_energy": "Nd 42%, Nb 36%, O 21%"}, {"frequency_cm-1": 180, "symmetry": "Ag", "relative_intensity": null, "raman_active": true, "kinetic_energy": "Nd 75%, O 16%"}, {"frequency_cm-1": 187, "symmetry": "Bu (⊥ b)", "relative_intensity": 6, "raman_active": false, "kinetic_energy": "Nd 45%, Nb 40%"}, {"frequency_cm-1": 204, "symmetry": "Bg", "relative_intensity": null, "raman_active": true, "kinetic_energy": "Nb 58%, O 39%", "motion": "shifts NbO₄ groups"}, {"frequency_cm-1": 208, "symmetry": "Bu (⊥ b)", "relative_intensity": 9, "raman_active": false, "kinetic_energy": "Nd 37%, Nb 34%, O 30%"}, {"frequency_cm-1": 228, "symmetry": "Au (∥ b)", "relative_intensity": 23, "raman_active": false, "kinetic_energy": "O 90%", "motion": "bends NbO₄ groups"}, {"frequency_cm-1": 233, "symmetry": "Ag", "relative_intensity": null, "raman_active": true, "kinetic_energy": "O 95%", "motion": "turns NbO₄ groups"}, {"frequency_cm-1": 268, "symmetry": "Au (∥ b)", "relative_intensity": 0, "raman_active": false, "kinetic_energy": "O 99%", "motion": "turns NbO₄ groups"}, {"frequency_cm-1": 303, "symmetry": "Bg", "relative_intensity": null, "raman_active": true, "kinetic_energy": "O 87%", "motion": "turns NbO₄ groups"}, {"frequency_cm-1": 326, "symmetry": "Ag", "relative_intensity": null, "raman_active": true, "kinetic_energy": "O 100%", "motion": "bends NbO₄ groups"}, {"frequency_cm-1": 333, "symmetry": "Bu (⊥ b)", "relative_intensity": 16, "raman_active": false, "kinetic_energy": "O 95%", "motion": "turns NbO₄ groups"}, {"frequency_cm-1": 336, "symmetry": "Ag", "relative_intensity": null, "raman_active": true, "kinetic_energy": "O 88%", "motion": "bends NbO₄ groups"}, {"frequency_cm-1": 351, "symmetry": "Bg", "relative_intensity": null, "raman_active": true, "kinetic_energy": "O 76%, Nb 22%", "motion": "turns NbO₄ groups"}, {"frequency_cm-1": 362, "symmetry": "Bu (⊥ b)", "relative_intensity": 19, "raman_active": false, "kinetic_energy": "O 92%", "motion": "stretches Nd–O"}, {"frequency_cm-1": 405, "symmetry": "Bg", "relative_intensity": null, "raman_active": true, "kinetic_energy": "O 96%", "motion": "bends NbO₄ groups"}, {"frequency_cm-1": 416, "symmetry": "Bg", "relative_intensity": null, "raman_active": true, "kinetic_energy": "O 99%", "motion": "stretches Nd–O"}, {"frequency_cm-1": 435, "symmetry": "Ag", "relative_intensity": null, "raman_active": true, "kinetic_energy": "O 99%", "motion": "bends NbO₄ groups"}, {"frequency_cm-1": 436, "symmetry": "Au (∥ b)", "relative_intensity": 22, "raman_active": false, "kinetic_energy": "O 93%", "motion": "bends NbO₄ groups"}, {"frequency_cm-1": 512, "symmetry": "Au (∥ b)", "relative_intensity": 2, "raman_active": false, "kinetic_energy": "O 99%", "motion": "bends NbO₄ groups"}, {"frequency_cm-1": 603, "symmetry": "Bu (⊥ b)", "relative_intensity": 100, "raman_active": false, "kinetic_energy": "O 75%, Nb 25%", "motion": "stretches Nb–O antisymmetrically"}, {"frequency_cm-1": 635, "symmetry": "Au (∥ b)", "relative_intensity": 59, "raman_active": false, "kinetic_energy": "O 88%", "motion": "stretches Nb–O antisymmetrically"}, {"frequency_cm-1": 648, "symmetry": "Bg", "relative_intensity": null, "raman_active": true, "kinetic_energy": "O 86%", "motion": "stretches Nb–O antisymmetrically"}, {"frequency_cm-1": 661, "symmetry": "Bu (⊥ b)", "relative_intensity": 92, "raman_active": false, "kinetic_energy": "O 81%, Nb 19%", "motion": "stretches Nb–O antisymmetrically"}, {"frequency_cm-1": 680, "symmetry": "Ag", "relative_intensity": null, "raman_active": true, "kinetic_energy": "O 84%, Nb 16%", "motion": "stretches Nb–O antisymmetrically"}, {"frequency_cm-1": 687, "symmetry": "Bg", "relative_intensity": null, "raman_active": true, "kinetic_energy": "O 83%, Nb 17%", "motion": "stretches Nb–O antisymmetrically"}, {"frequency_cm-1": 794, "symmetry": "Au (∥ b)", "relative_intensity": 5, "raman_active": false, "kinetic_energy": "O 99%", "motion": "stretches Nb–O symmetrically"}, {"frequency_cm-1": 810, "symmetry": "Ag", "relative_intensity": null, "raman_active": true, "kinetic_energy": "O 96%", "motion": "stretches Nb–O"}]}, "structure": {"cell": {"a": 7.303, "b": 11.363, "c": 5.197, "beta": 131.76}, "sites": [["Nd", "4e", 0, 0.1284, 0.25], ["Nb", "4e", 0, 0.608, 0.25], ["O", "8f", 0.1527, 0.2928, 0.6598], ["O", "8f", 0.2421, 0.4665, 0.1852]], "relaxed_in": "r²SCAN", "starting_structure": "a measured one from the Crystallography Open Database"}, "ground_state": {"method": "r²SCAN", "program": "our DFT code", "energy_above_hull_meV_per_atom": 0, "magnetic_order_without_4f_moments": "none"}, "notes_on_the_results": {"notes": ["The second strongest line, at 661 cm⁻¹, is 92% as strong as the strongest, so a small error could make them change places.", "The Born charges, as means over directions and each element's atoms, are 4.41 for Nd, 5.30 for Nb and −2.43 for O. A line's dipole needn't follow from the mean Born charges, since their principal values run from −4.11 to −1.23 for O."]}, "run_times": {"this_property": ["Our DFT code, r²SCAN DFPT Γ-point phonons, permittivity and Born charges with their ground state (12 atoms, 60 k-points): 3.5 min on 16 vCPUs (AMD EPYC)."]}}